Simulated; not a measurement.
{"formula": "Bi2FeInO6", "space_group": "R3", "property": "lattice thermal conductivity", "of": {"temperature_K": 600}, "method": {"name": "the phonons' Boltzmann equation with three-phonon, four-phonon and isotope scattering but none by spins, and wave-like tunnelling between branches, on forces from r²SCAN+U", "program": "The DFT code, phono3py 4.13 and FourPhonon 1.3, with our own scripts for the force constants", "known_error": "In our tests near 300 K, some in PBEsol, crystals that were too anharmonic for this method or had imaginary modes came out at 0.3 to 4 times the measured value."}, "notes": ["The crystal is taken as perfectly ordered, and any mixing of its elements on one kind of site, as in a solid solution, would usually lower the conductivity, and greatly if their masses differ widely.", "An element's sites are numbered in the order in which the structure lists them.", "Wavevectors q are in the reciprocal axes of the conventional cell.", "The vibrations are calculated without spin–orbit coupling, which can shift them with such heavy atoms.", "The remaining notes are on the crystal's structure and ground state.", "In our tests on oxides, the gap in r²SCAN with a U missed measured ones by 0.5 eV on average, and was about as often too wide as too narrow.", "r²SCAN+U can choose the wrong magnetic order, or give one to a crystal that really has none."], "caution": "Some of these results are doubtful; see the notes after them.", "values": {"conductivity_W_per_m_K": null}, "structure": {"cell": {"a": 5.732, "c": 14.276}, "sites": [["Bi", "3a", 0, 0, 0], ["Bi", "3a", 0, 0, 0.4986], ["Fe", "3a", 0, 0, 0.2174], ["In", "3a", 0, 0, 0.7186], ["O", "9b", 0.0976, 0.3484, 0.2776], ["O", "9b", 0.0997, 0.7285, 0.7812]], "relaxed_in": "r²SCAN+U (U = 2.5 eV on Fe)", "starting_structure": "a calculated one from the Alexandria database"}, "ground_state": {"method": "r²SCAN+U", "program": "dft", "energy_above_hull_meV_per_atom": 38, "magnetic_order": "antiferromagnetic"}, "notes_on_the_results": {"notes": ["The conductivity isn't settled, since at 600 K the calculated widths of its phonons are on average 11.5% of their frequencies, and we trust this perturbation theory only up to 8%. The fitted force constants give no imaginary phonon.", "The solution itself came to 1.75 W/(m K), as a mean over directions. That and the figures below may be far off, and count as no values. In our tests, crystals that were too anharmonic mostly came out at 0.4 to 0.9 times their measured conductivities, but CuI at 4 times. The force constants were fitted to the forces in 70 randomly displaced supercells, with Born charges found by perturbation theory with PBEsol+U, on the crystal as relaxed in that, with a U of 3.5 eV on Fe.", "By direction, the solution came to 1.77 W/(m K) in the plane of a and b, and 1.70 along c.", "The forces are those of the antiferromagnetic state that was calculated, at 0 K. Its spins then have less symmetry than the crystal, so the fit averages the force constants over their domains, and misses the harmonic forces by 0.7%. Heat that the spins carry is left out, and so is their scattering of phonons. That scattering would lower the lattice's part, above all where the spins are disordered. In our test at 300 K, MnF₂, MnO and MnTe, and NiO and Fe₂O₃ with a U, came out at 0.7 to 1.4 times their measured conductivities, but Cr₂O₃ at 3.4 times.", "The heat capacity is 2.91 MJ/(m³ K). In displacements as large as classical thermal motion's, the cubic forces are 22% of the harmonic ones. The strongest bonds set that figure, which says little of a loosely held atom. Over all the modes, most of which carry little heat, the phonons' widths are on average 11.5% of their frequencies. Four-phonon collisions make 23% of the scattering of those that carry the heat.", "Half of the heat is carried by phonons below 39 cm⁻¹, and nine tenths below 157, in a spectrum that reaches 633. Half is carried by free paths of over 15 nm, in modes that hold 0.41% of the heat capacity. Half is carried by phonons that are faster than 2.3 km/s, and half by those that live longer than 5.5 ps. These medians follow whichever modes still carry the heat, so more scattering can raise them.", "By frequency, in steps of 25 cm⁻¹ from zero, the shares of the heat are 10, 58, 13, 6, 1, 1, 3, 1, 1 and 1%, with 5% above 250. By branch, counted from the lowest at each wavevector, the first 6 carry 19, 32, 29, 1, 2 and 4%, and the other 24 together 12%.", "These are the 8 modes with the largest shares of the heat on this mesh of 729 wavevectors, each with its number of equivalent wavevectors, its frequency, speed and lifetime, and their joint share: branch 3 at q = (1/9, 0, 0), ×6, 36 cm⁻¹, 4.7 km/s, 8.7 ps, 8.3%; branch 3 at q = (0, 0, 1/3), ×2, 34 cm⁻¹, 4.1 km/s, 26 ps, 7.1%; branch 2 at q = (1/9, 0, 0), ×6, 18 cm⁻¹, 2.4 km/s, 23 ps, 5.5%; branch 2 at q = (1/9, 0, 1/3), ×6, 28 cm⁻¹, 2.4 km/s, 20 ps, 4.6%; branch 2 at q = (0, 1/9, 1/3), ×6, 28 cm⁻¹, 2.4 km/s, 19 ps, 4.1%; branch 3 at q = (0, 1/9, 1/3), ×6, 48 cm⁻¹, 4.2 km/s, 5.5 ps, 3.7%; branch 3 at q = (1/9, 0, 1/3), ×6, 49 cm⁻¹, 4.1 km/s, 5.4 ps, 3.5%; branch 1 at q = (0, 1/9, 1/3), ×6, 26 cm⁻¹, 2.4 km/s, 13 ps, 3.0%. The modes nearest Γ also stand for the longer waves that the mesh misses, so their shares, and those of the lowest frequencies, depend on the mesh. The four-phonon rates are sampled at random, so the lifetime and share of a mode that is scattered mostly that way can be far off.", "It would be 18% higher without four-phonon scattering, the same with one isotope of each element, and the same by relaxation times, which treat every collision as resisting the flow. Tunnelling between modes gives 42% of it, or 0.73 W/(m K), which is left out of the shares of the heat above. Our own correction for the longest sound waves, which phono3py's mesh samples poorly, gives 11% of the conductivity. In grains of 100 nm, whose walls scatter every phonon, it is 1.54 W/(m K), or 88% as much. That includes 0.73 W/(m K) of tunnelling, which was calculated again with the walls' scattering added to the modes' widths. Of the heat in those grains, tunnelling aside, half is carried below 48 cm⁻¹ and nine tenths below 174, and the lowest three branches carry 76%. With tunnelling, the conductivity within such a grain is 1.59 W/(m K) along a, 1.59 along b and 1.43 along c. Tunnelling isn't calculated again for the mean values without four-phonon scattering and with one isotope of each element, but is held at 0.73 W/(m K).", "By the fitted force constants, the lowest optical mode at Γ is 82 cm⁻¹, moving the atoms mostly perpendicular to c, with 86% of its kinetic energy on Bi (46% on Bi2 and 41% on Bi1); and the lowest mode of the waves that double the cell, at q = (1/2, 0, 1/2), is 49 cm⁻¹, with 68% of its kinetic energy on Bi (38% on Bi1 and 30% on Bi2), 14% on O (10% on O2) and 14% on In. A mode can be low because its atoms are heavy, so these shares needn't show which atom is held most loosely.", "At 600 K its phonons are strongly damped. Heat then also shifts their frequencies, which is left out, and can change the value by a third or more.", "A separate calculation of its harmonic spectrum, by frozen waves, found no imaginary mode at its own wavevectors."]}, "run_times": {"this_property": ["Drawing of randomly displaced supercells: 2 s on 4 vCPUs (AMD EPYC).", "r²SCAN+U single point, 74 runs (spin-polarised): from 15 s (60 atoms, 6 k-points) to 64 s (100 atoms, 2×2×2 k-mesh) on 16 vCPUs, summing to 39 min.", "PBEsol+U single point (20 atoms, 36 k-points, spin-polarised): 22 s on 4 vCPUs (AMD EPYC).", "PBEsol+U single point (20 atoms, 150 k-points, spin-polarised): 33 s on 16 vCPUs (AMD EPYC).", "PBEsol+U relaxation (20 atoms, 36 k-points, spin-polarised, 6 steps): 15 s on 16 vCPUs (AMD EPYC).", "PBEsol+U single point with band energies, 5 runs (20 atoms, 150 k-points, spin-polarised): from 29 s (bands at 15 k-points) to 64 s (bands at 76 k-points) on 16 vCPUs, summing to 3.5 min.", "PBEsol+U DFPT permittivity and Born charges with their ground state (20 atoms, 60 k-points, further k-points of its own for the field's response, spin-polarised): 2.9 min on 16 vCPUs (AMD EPYC).", "phono3py and FourPhonon, phonon Boltzmann transport with three-phonon scattering and randomly sampled four-phonon processes, after a fit of force constants to given forces (10 atoms, 729 three-phonon q-points): 4.2 min on 16 vCPUs (AMD EPYC).", "Together these used 14 vCPU-hours."]}}